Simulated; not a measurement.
{"film": "amorphous InGaZnO₄ (cooled at 270 K/ps)", "defect": "one added H", "method": "Plane-wave PAW DFT in VASP 6.6.1, with the potentials In_d, Ga_d_GW, Zn, O and H, at 450 eV, in a periodic amorphous cell of about 72 metal atoms, made self-consistent at the one k-point (¼, ¼, ¼). Each run begins with a rough one in PBEsol, which in a charged cell gives a BRMIX warning, as it starts from neutral atoms. Every run is a single point at a structure that r²SCAN relaxed in our DFT code, in a cell that a learned potential had quenched. A defect's structure is a minimum from a search about one site. It needn't be the lowest there, nor its charge the stable one. The cell has one defect for about 100 O, and a uniform background cancels any charge. Its O are matched to the perfect film's by the least movement, which also names any vacant site, and a distance from the defect is from the nearest of that site and its H. r²SCAN and LAK are meta-GGAs, and HSE06 is a screened hybrid. A quadrupole coupling, as NMR sees it, is C_Q = eQV_zz/h, where V_zz is the largest principal value in size of the electric field gradient at the nucleus, with the atoms at rest and no spin. η is that tensor's asymmetry, from 0 to 1, and near 1 the sign of C_Q means little. Q is 2.85783 for ²H, −25.58 for ¹⁷O, 772 for ¹¹⁵In, 107 for ⁷¹Ga and 122 for ⁶⁷Zn, in mb (Pyykkö, Mol. Phys. 116, 1328, 2018), the last good to 8%. The cores are frozen, so their polarisation is left out. The atoms described are any H, any hydroxyl's O, the nearest metal to any H on metal and, where electrons are trapped, the nearby metal or pair of metals whose spheres gain most s electrons in r²SCAN. Beside an H, those must also match the metals that hold the electrons in our DFT code. If that leaves no O or no metal, the most changed one is added, which is that within 4 Å whose 1s level the defect moves most, up or down. In, Ga and Zn count as bonded to O within 2.65, 2.35 and 2.5 Å, and to H within 2.45, 2.2 and 2.25, and H to O within 1.3.", "film's_making": "The film is modelled by 8 cubic, periodic and stoichiometric cells of 168 atoms, with no surface and no hydrogen of their own. A learned potential cooled each from a melt, at 270 K/ps from 1,900 to 700 K, at no pressure. r²SCAN relaxed the cells to zero pressure, though a cube keeps a shear stress of about 1 GPa, and aged them: it put a vacancy (neutral, and +2) or a proton at each O, or a hydride beside each metal atom, relaxed, undid that and relaxed again, and kept any form that was over 0.04 eV lower with no O–O or metal–metal bond. A wider search can still find lower ones. A sputtered or ALD film isn't made so, and its structure may differ.", "known_errors": "Against PySCF's r²SCAN with all electrons in 11 small molecules, the gradients at In, Ga and Zn were on average 10 to 12% too small with the usual potentials, and 2 to 4% with semicore ones, which free the next s and p shells. With either they were about 4% too small at O, and 3% too large at H. In four cells of amorphous InGaZnO₄, semicore potentials raised In's by 10%, Ga's by 9% and Zn's by 4%. No value here is corrected for that. In five defects' cells with the usual potentials, a cutoff of 600 eV or four k-points moved an element's in r²SCAN by under 1% on average. No larger cell was tried, and no second code has repeated a film.", "lab_check": "Against seven measured couplings of Zn, Ga and O in crystalline oxides and hydroxides, r²SCAN's median miss was 20%, which misses our bar of 15%, LAK's 20% and HSE06's 18%. r²SCAN's were 20 to 26% too small at three Ga, 43% at the one Zn, and up to 17% too large at three O. With semicore potentials, which we tried afterwards, its median miss was 18%. We found none at In or H, or in a film.", "series": "Quadrupole couplings: added H atoms in amorphous InGaZnO₄ (cooled at 270 K/ps)", "cell": {"name": "cell 8, site 107, from a search of the whole cell", "atoms_with_no_defect": "In24 Ga24 Zn24 O96", "side_Å": 12.96, "film's_density_g/cm³": 5.75}, "charge": "−1", "hydrogen_is": "a hydroxyl", "atoms_within_4_Å_of_the_defect_or_described_below,_by_their_numbers_in_this_cell,_xyz_in_Å": "H 168: 0.00 0.00 0.00; O 116: 0.29 -0.63 -0.69; O 75: 0.81 1.48 1.17; Zn 51: 1.82 0.52 -1.38; Zn 69: 1.13 -2.15 0.19; O 101: -2.42 1.65 0.31; In 18: -2.92 -0.42 0.15; Ga 46: 1.95 0.51 2.17; O 107: 2.47 -1.05 1.29; O 79: 1.09 2.39 -1.51; In 2: -1.60 -1.81 -1.83; Ga 25: 1.13 3.02 0.29; O 141: 2.15 -0.76 -2.84; O 76: -2.91 0.49 -2.14; O 90: 0.39 -3.11 1.94; O 83: 3.57 0.90 -0.64; Zn 63: -2.48 1.81 2.15; O 153: 1.26 -0.51 3.60; O 77: -0.24 -3.39 -1.85", "about_this_form": ["Unlike most, this form came from a search of the whole cell, and its H lies within 3.5 Å of the site.", "Its H is bonded as at charge +1, and metals nearby trap the two further electrons. Except in Ga-rich films with no In, such forms nearly always lie over their site's form at +1 in HSE06, even with the Fermi level at the conduction edge."], "nuclei": [{"nucleus": "²H of atom 168", "is": "a hydroxyl's H", "neighbours_(and_how_many_O_each_metal_has)": "nearest O at 0.979 and 2.06 Å; its O has Zn at 1.94 Å (4 O), Zn at 2.03 Å (4 O), In at 2.49 Å (4 O)", "C_Q_MHz": {"r²SCAN": 0.257, "LAK": 0.256, "HSE06": 0.259}, "η": {"r²SCAN": 0.02, "LAK": 0.02, "HSE06": 0.02}}, {"nucleus": "¹⁷O of atom 116", "is": "a hydroxyl's O", "neighbours_(and_how_many_O_each_metal_has)": "Zn at 1.94 Å (4 O), Zn at 2.03 Å (4 O), In at 2.49 Å (4 O); H at 0.979 Å", "from_the_defect_Å": 0.98, "in_the_perfect_film": "Zn at 1.96 Å (4 O), In at 2.07 Å (5 O), In at 2.10 Å (5 O)", "moved_from_there_Å": 1.5, "in_the_perfect_film_in_r²SCAN": {"C_Q_MHz": 5.88, "η": 0.75}, "C_Q_MHz": {"r²SCAN": -5.45, "LAK": -5.72, "HSE06": -5.52}, "η": {"r²SCAN": 0.35, "LAK": 0.35, "HSE06": 0.34}}, {"nucleus": "¹¹⁵In of atom 18", "is": "a metal with a share of the trapped electrons", "neighbours": "O at 2.10, 2.13, 2.26 and 2.47 Å; nearest metal In at 2.75 Å", "from_the_defect_Å": 2.95, "in_the_perfect_film": "O at 2.07, 2.07, 2.10, 2.21 and 2.34 Å; nearest metal Zn at 2.90 Å", "moved_from_there_Å": 0.4, "s_electrons_gained_in_r²SCAN": 0.16, "in_the_perfect_film_in_r²SCAN": {"C_Q_MHz": 212, "η": 0.86}, "C_Q_MHz": {"r²SCAN": -352, "LAK": -360, "HSE06": -373}, "η": {"r²SCAN": 0.65, "LAK": 0.62, "HSE06": 0.65}}, {"nucleus": "¹¹⁵In of atom 2", "is": "a metal with a share of the trapped electrons", "neighbours": "O at 2.09, 2.16, 2.23 and 2.49 Å; nearest metal In at 2.75 Å", "from_the_defect_Å": 3.03, "in_the_perfect_film": "O at 2.08, 2.08, 2.10, 2.15 and 2.29 Å; nearest metal Zn at 3.09 Å", "moved_from_there_Å": 0.36, "s_electrons_gained_in_r²SCAN": 0.08, "in_the_perfect_film_in_r²SCAN": {"C_Q_MHz": 77, "η": 0.34}, "C_Q_MHz": {"r²SCAN": -275, "LAK": -280, "HSE06": -295}, "η": {"r²SCAN": 0.25, "LAK": 0.22, "HSE06": 0.24}}], "other_atoms_within_4_Å": {"columns": "the atom (and its neighbours), its distance from the defect in Å, C_Q in MHz in the perfect film in r²SCAN, the same here in r²SCAN, LAK and HSE06, and η here in r²SCAN", "rows": ["O 75 (Ga2, was Ga2Zn) 2.06 4.25 -5.47 -5.15 -5.69 0.64", "Zn 51 (4 O) 2.34 20.7 21.6 22.0 22.0 0.40", "Zn 69 (4 O) 2.43 -22.0 -30.4 -30.5 -31.7 0.48", "O 101 (In2Zn) 2.95 5.05 4.47 4.10 4.68 0.69", "Ga 46 (4 O) 2.97 17.6 15.6 15.5 16.1 0.69", "O 107 (GaZn3) 2.98 -1.54 2.01 1.84 2.13 0.73", "O 79 (Ga2Zn) 3.03 3.38 4.77 4.43 4.95 0.46", "Ga 25 (4 O) 3.23 -20.0 -20.0 -19.9 -21.0 0.53", "O 141 (GaZn2) 3.64 4.22 5.01 4.77 5.13 0.75", "O 76 (In3Zn, was In4Zn) 3.64 3.94 4.19 3.90 4.42 0.57", "O 90 (Ga2Zn2) 3.68 -2.94 -3.01 -2.83 -3.17 0.42", "O 83 (GaZn2) 3.74 4.55 5.29 4.96 5.44 0.54", "Zn 63 (4 O) 3.75 -26.5 -34.0 -34.1 -35.5 0.34", "O 153 (In2GaZn, was InGaZn) 3.84 4.84 3.70 3.46 3.84 0.41", "O 77 (InGaZn) 3.87 4.32 3.89 3.65 4.02 0.65"]}, "run_times": ["r²SCAN ground state, with core levels and field gradients, in VASP, 2 runs (168 to 169 atoms): 679 to 765 s each on 16 vCPUs (AMD EPYC, Intel Xeon).", "LAK ground state, with core levels and field gradients, in VASP (169 atoms): 875 s on 16 vCPUs (AMD EPYC).", "HSE06 ground state, with core levels and field gradients, in VASP (169 atoms): 3,453 s on 16 vCPUs (AMD EPYC)."]}